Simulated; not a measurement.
{"formula": "Ni2VTeSe2", "space_group": "P2_1/m", "property": "orbital make-up of the electronic states", "method": {"name": "r²SCAN+rVV10, with Löwdin's projections of the states", "program": "our DFT code", "known_error": "In our tests on 61 crystals, our DFT code and VASP agreed within 0.05 eV on a centre and 1 point on a share nine times in ten, but another choice of orbitals often changes a share by 10 to 60% of itself, and typically moves a centre by 0.1 eV, or by 0.3 for an early metal's d and 0.7 for a metal's p."}, "notes": ["Our DFT code projects the states on free atoms' orbitals, made orthogonal by Löwdin's method, and our own script averages over energy, so counts and shares are approximate.", "A shell's centre is the mean energy of the middle 80% of its filled states, over all its element's atoms, and its marks are the means around their 10% and 90% points. Its count includes its share of the bonds, so a formally empty shell has one too.", "Energies are from the Fermi level, and states are counted down to −12 eV, or −17 for V 3d, Te 5s, Te 5p and Se 4p. A shell may have gaps between its marks, so its centre is a mean and needn't be a level. Weight in a distant band can pull a mark far out, and the centre too.", "Densities of states are of both spins, and are converged to about 5%, except beside narrow peaks and in dips. Those at the Fermi level are averaged over about 0.1 eV, so beside a steep edge they take in its tail.", "The rest of the states lies in shells that aren't named, such as most elements' outer s, or in no orbital, as between the atoms. Most metals' empty p shells aren't projected on, so their neighbours' counts and shares take in part of that weight.", "These states are calculated without spin–orbit coupling, which would split Se 4p and Te 5p.", "The remaining notes are on the crystal's structure and ground state.", "Without a U, r²SCAN+rVV10 can turn an insulating sulfide or selenide with moments into a metal, as r²SCAN did GaV₄S₈ in our tests, though most such metals had no gap in HSE06 either.", "r²SCAN+rVV10 can give a metal moments that are too large, or that the real one lacks, and can choose the wrong order."], "structure": {"cell": {"a": 7.28, "b": 3.638, "c": 9.534, "beta": 106.71}, "sites": [["Ni", "2e", 0.043, 0.25, 0.4299], ["Ni", "2e", 0.5898, 0.25, 0.087], ["V", "2e", 0.2121, 0.25, 0.7099], ["Te", "2e", 0.7186, 0.25, 0.5011], ["Se", "2e", 0.5508, 0.25, 0.8315], ["Se", "2e", 0.9267, 0.25, 0.1732]], "relaxed_in": "r²SCAN+rVV10", "starting_structure": "a calculated one from the Open Quantum Materials Database"}, "values": {"filled_shells": {"Ni 3d": {"electrons_per_atom": 8.8, "centre_eV": -2.16, "lower_mark_eV": -4.2, "upper_mark_eV": -0.7}, "V 3d": {"electrons_per_atom": 3.9, "centre_eV": -2.14, "lower_mark_eV": -5.2, "upper_mark_eV": -0.5}, "Te 5s": {"electrons_per_atom": 1.8, "centre_eV": -11.77, "lower_mark_eV": -12.6, "upper_mark_eV": -6.7}, "Te 5p": {"electrons_per_atom": 4.3, "centre_eV": -3.58, "lower_mark_eV": -6.0, "upper_mark_eV": -0.8}, "Se 4p": {"electrons_per_atom": 4.5, "centre_eV": -3.88, "lower_mark_eV": -5.7, "upper_mark_eV": -1.2}}, "states_at_the_fermi_level_per_eV_per_atom": 0.47, "mean_states_per_eV_per_atom_in_ranges_from_the_fermi_level": {"−1.5 to 0 eV": 1.06, "−0.3 to 0 eV": 0.71, "0 to 0.3 eV": 0.41, "0 to 1.5 eV": 0.6}, "shares_at_the_fermi_level_percent": {"Ni 3d": 45, "Se 4p": 21, "Te 5p": 15, "V 3d": 14, "the rest": 4}, "states_at_the_fermi_level_per_eV_per_atom_of_its_element": {"Ni 3d": 0.64, "V 3d": 0.4, "Te 5s": 0.009, "Te 5p": 0.44, "Se 4p": 0.3}}, "ground_state": {"method": "r²SCAN+rVV10", "program": "our DFT code", "energy_above_hull_meV_per_atom": 64, "magnetic_order": "antiferromagnetic"}, "notes_on_the_results": {"notes": ["Within 1.5 eV of the Fermi level the density of states, per eV and atom and averaged over about 0.1 eV, is highest (1.60) at −1.25 eV. It stays above half of that from −2.28 to −0.58 eV, which reaches beyond those 1.5 eV. Within 1.5 eV of the Fermi level it is lowest (0.38) at +0.15 eV."]}, "run_times": {"this_property": ["Our DFT code, r²SCAN+rVV10 single point with density of states (24 atoms, 120 k-points, 720-point k-mesh for the density of states, spin-polarised): 5.1 min on 16 vCPUs (AMD EPYC)."]}}